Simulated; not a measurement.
{"material": "amorphous Al₂Mg₂O₅ on Si₃Ge", "family": "amorphous insulators on silicon, germanium and other cubic channels", "design": {"channel": "Si3Ge", "host": "Mg", "guest": "Al", "share": 0.5, "nitrogen": 0}, "what": "one cell of amorphous Al₂Mg₂O₅", "formula": "Al28Mg28O70", "method": "Quenched from the melt with the learned potential PET-MAD, which also gave the vibrations, and relaxed with its cell in r²SCAN (our DFT code). The gap with vibrations is from one snapshot, so its difference from the gap at rest is noisy. A gap is at Γ. It passes over one filled level for every 20 anions, and up to as many empty ones that are spread over fewer than ten atoms. The optical permittivity is from r²SCAN in VASP.", "check_against_measurements": {"summary": "This method failed its check, against internal photoemission from one group on 12 channels and photoemission from seven groups on silicon. Between channels, a change in the insulator's conduction edge over the channel's valence edge was 0.68 eV off (root mean square), where 0.5 was allowed and predicting no change gives 0.70. A change of insulator was 0.69 eV off for electrons, against 0.64, and 0.87 for holes, against 0.92. Without silica, both were about twice as far off as predicting no change. Against internal photoemission, the conduction edges of insulators other than silica lay 0.5 eV too low on silicon, on average, and 0.5 eV too high on germanium. Barriers for holes were 0.7 eV too high on average, and Al₂O₃'s and HfO₂'s on silicon 0.9 to 2.3 eV too high. Nine of the alloy channels weren't compared, SiGe among them. The channel's gap, which the barrier for electrons subtracts, is unchecked, as are the density, the permittivity and the bonds.", "properties": {}}, "caveats": ["By our own rule, a cell is partly crystallised if its cations' strongest Bragg peak is over half a perfect crystal's. Glassy ones have 0.15 to 0.4 of it, and some lie between.", "The hybrid's gaps of these glasses can miss those of real films by about 2 eV either way. Silica's is 9.9 eV against a measured 8.9 (Afanas'ev and Stesmans, 2000)."], "quench_ps": 14.1, "partly_crystallised": false, "density_g_cm3": 2.693, "optical_permittivity_zz": 2.596, "gap_ev": {"r2scan": 4.004, "hse06": 5.072, "dielectric_dependent_pbe0": 7.139, "dielectric_dependent_pbe0_with_vibrations": 6.797}, "cations": {"Al": {"anions_around": 4.0, "median_bond_angstrom": 1.769}, "Mg": {"anions_around": 4.429, "median_bond_angstrom": 2.006}}, "largest_force_left_ev_angstrom": 0.056, "structure_from_learned_potential": {"lattice_angstrom": [[11.584, 0.0, 0.0], [0.0, 11.584, 0.0], [0.0, 0.0, 11.584]], "sites_fractional": [["Al", 0.108, 0.8273, 0.4106], ["Mg", 0.741, 0.2358, 0.2793], ["O", 0.8322, 0.1651, 0.5751], ["O", 0.7773, 0.5876, 0.8577], ["Mg", 0.5717, 0.4588, 0.6298], ["Al", 0.3331, 0.427, 0.5012], ["O", 0.5761, 0.5402, 0.3398], ["Al", 0.708, 0.8975, 0.9218], ["Mg", 0.6074, 0.6419, 0.7817], ["O", 0.4411, 0.6119, 0.8659], ["O", 0.8338, 0.7455, 0.6845], ["O", 0.1011, 0.9201, 0.0287], ["Mg", 0.959, 0.8038, 0.0307], ["O", 0.3618, 0.0987, 0.5706], ["Al", 0.5954, 0.1372, 0.0561], ["O", 0.4042, 0.3743, 0.6313], ["Al", 0.8891, 0.2921, 0.6384], ["O", 0.9656, 0.2077, 0.7336], ["Al", 0.252, 0.9456, 0.9741], ["Mg", 0.0257, 0.9591, 0.8649], ["O", 0.4655, 0.4698, 0.084], ["O", 0.7866, 0.9119, 0.2597], ["Mg", 0.7385, 0.6209, 0.0324], ["O", 0.5983, 0.3207, 0.2455], ["O", 0.0968, 0.2949, 0.3195], ["O", 0.9696, 0.7558, 0.189], ["O", 0.3662, 0.3506, 0.8853], ["Mg", 0.2885, 0.076, 0.7485], ["Al", 0.6781, 0.0197, 0.2676], ["Mg", 0.4913, 0.739, 0.9708], ["O", 0.9339, 0.5539, 0.0546], ["Mg", 0.6552, 0.7933, 0.5654], ["O", 0.5825, 0.7003, 0.1024], ["O", 0.3516, 0.5729, 0.4736], ["O", 0.7033, 0.4616, 0.0622], ["Al", 0.0936, 0.2963, 0.4762], ["Al", 0.7542, 0.4351, 0.8092], ["O", 0.3674, 0.847, 0.9461], ["O", 0.6206, 0.3645, 0.4988], ["Al", 0.3937, 0.0395, 0.2114], ["O", 0.9862, 0.9476, 0.6848], ["O", 0.5693, 0.2761, 0.9992], ["Al", 0.8985, 0.6705, 0.8087], ["Mg", 0.8497, 0.155, 0.8527], ["Al", 0.9251, 0.8595, 0.2916], ["O", 0.0028, 0.5115, 0.2886], ["O", 0.2195, 0.2282, 0.7413], ["Al", 0.3, 0.642, 0.3441], ["O", 0.2271, 0.4821, 0.7523], ["Al", 0.3054, 0.3489, 0.7496], ["O", 0.7936, 0.405, 0.6657], ["Mg", 0.7056, 0.7883, 0.177], ["O", 0.7815, 0.6378, 0.2217], ["O", 0.2342, 0.5404, 0.9907], ["O", 0.2237, 0.6957, 0.764], ["O", 0.5284, 0.9746, 0.2631], ["Mg", 0.3653, 0.2273, 0.003], ["O", 0.6457, 0.7519, 0.3934], ["Al", 0.4752, 0.002, 0.6065], ["O", 0.9235, 0.2888, 0.1454], ["Al", 0.2092, 0.2265, 0.2366], ["O", 0.0656, 0.3346, 0.9714], ["O", 0.9915, 0.1174, 0.941], ["O", 0.9553, 0.8061, 0.4297], ["Al", 0.8433, 0.9004, 0.7004], ["Al", 0.9631, 0.363, 0.2748], ["O", 0.185, 0.4151, 0.4981], ["Mg", 0.5108, 0.8539, 0.37], ["Al", 0.1237, 0.5869, 0.7077], ["O", 0.6066, 0.4612, 0.7912], ["O", 0.3141, 0.5511, 0.2266], ["Mg", 0.8532, 0.3949, 0.0323], ["O", 0.4193, 0.7288, 0.3231], ["O", 0.1084, 0.153, 0.5099], ["O", 0.9692, 0.362, 0.5306], ["O", 0.1919, 0.9348, 0.8064], ["O", 0.2767, 0.3157, 0.1332], ["O", 0.0109, 0.5644, 0.8065], ["O", 0.4123, 0.3385, 0.4074], ["O", 0.5064, 0.8763, 0.5319], ["O", 0.0692, 0.931, 0.291], ["O", 0.2926, 0.114, 0.3062], ["Mg", 0.467, 0.9843, 0.8999], ["Al", 0.7106, 0.6198, 0.3546], ["O", 0.6164, 0.0157, 0.965], ["Mg", 0.0866, 0.2397, 0.8363], ["Mg", 0.0688, 0.5014, 0.9594], ["Mg", 0.0877, 0.5496, 0.4377], ["O", 0.0608, 0.643, 0.5839], ["O", 0.7046, 0.1205, 0.158], ["O", 0.7033, 0.1034, 0.3873], ["Mg", 0.9885, 0.0926, 0.6042], ["Mg", 0.1202, 0.8451, 0.6706], ["O", 0.969, 0.791, 0.8666], ["O", 0.8326, 0.3514, 0.3435], ["O", 0.4243, 0.9599, 0.7417], ["O", 0.5826, 0.1112, 0.5988], ["O", 0.7501, 0.9365, 0.5857], ["Mg", 0.903, 0.6899, 0.5398], ["O", 0.4541, 0.1256, 0.1085], ["Mg", 0.4761, 0.2336, 0.5408], ["Mg", 0.237, 0.058, 0.468], ["Al", 0.1374, 0.984, 0.1656], ["Al", 0.9318, 0.6089, 0.197], ["O", 0.2851, 0.9567, 0.1388], ["O", 0.583, 0.6349, 0.6128], ["Mg", 0.5008, 0.4378, 0.9131], ["O", 0.8052, 0.9763, 0.8296], ["Al", 0.7163, 0.0796, 0.5362], ["O", 0.8061, 0.5823, 0.4617], ["Al", 0.5894, 0.3802, 0.1091], ["Al", 0.2939, 0.5818, 0.8557], ["Mg", 0.3311, 0.8249, 0.7822], ["Al", 0.0224, 0.2145, 0.0549], ["O", 0.1167, 0.136, 0.1481], ["O", 0.1813, 0.8997, 0.5183], ["O", 0.8099, 0.3191, 0.888], ["O", 0.6095, 0.7985, 0.8583], ["O", 0.1633, 0.6938, 0.3688], ["Al", 0.3096, 0.4632, 0.1049], ["O", 0.3197, 0.0785, 0.9255], ["Mg", 0.4999, 0.6507, 0.4661], ["O", 0.7838, 0.8119, 0.0256], ["Mg", 0.4837, 0.6093, 0.2033], ["Al", 0.5496, 0.3907, 0.3677], ["Mg", 0.7937, 0.4192, 0.4893]]}, "structure_after_r2scan": {"lattice_angstrom": [[11.841, 0.109, -0.034], [0.109, 11.099, 0.192], [-0.034, 0.192, 11.998]], "sites_fractional": [["Al", 0.1002, 0.8229, 0.4086], ["Mg", 0.71, 0.235, 0.3035], ["O", 0.8255, 0.166, 0.5653], ["O", 0.8097, 0.5659, 0.8754], ["Mg", 0.6799, 0.4922, 0.5816], ["Al", 0.3328, 0.4211, 0.5002], ["O", 0.567, 0.5701, 0.3582], ["Al", 0.704, 0.8927, 0.9222], ["Mg", 0.5659, 0.6365, 0.77], ["O", 0.4169, 0.6545, 0.8402], ["O", 0.849, 0.7309, 0.6949], ["O", 0.1055, 0.9083, 0.0367], ["Mg", 0.9602, 0.773, 0.0333], ["O", 0.3604, 0.0842, 0.5669], ["Al", 0.5937, 0.1337, 0.0647], ["O", 0.3889, 0.3546, 0.6244], ["Al", 0.8787, 0.2988, 0.621], ["O", 0.9546, 0.2134, 0.7209], ["Al", 0.2516, 0.9392, 0.0026], ["Mg", 0.0411, 0.9449, 0.8668], ["O", 0.4692, 0.4767, 0.0549], ["O", 0.7826, 0.9102, 0.2588], ["Mg", 0.7091, 0.6437, 0.9877], ["O", 0.5936, 0.3504, 0.2436], ["O", 0.0991, 0.2882, 0.3101], ["O", 0.9597, 0.758, 0.1937], ["O", 0.3768, 0.3176, 0.8673], ["Mg", 0.279, 0.071, 0.7628], ["Al", 0.6665, 0.0087, 0.2803], ["Mg", 0.4848, 0.7329, 0.976], ["O", 0.9581, 0.5659, 0.0658], ["Mg", 0.6537, 0.7973, 0.5701], ["O", 0.5764, 0.7216, 0.1099], ["O", 0.3424, 0.5745, 0.473], ["O", 0.71, 0.4907, 0.0712], ["Al", 0.0879, 0.2899, 0.462], ["Al", 0.7566, 0.4326, 0.8147], ["O", 0.3663, 0.8521, 0.9618], ["O", 0.6715, 0.3737, 0.4596], ["Al", 0.3913, 0.0405, 0.2064], ["O", 0.9842, 0.9412, 0.6878], ["O", 0.5973, 0.2812, 0.0129], ["Al", 0.9146, 0.6567, 0.8162], ["Mg", 0.8532, 0.1511, 0.8487], ["Al", 0.9189, 0.8599, 0.2936], ["O", 0.9766, 0.4991, 0.3021], ["O", 0.2098, 0.2229, 0.7298], ["Al", 0.2979, 0.6492, 0.3452], ["O", 0.2353, 0.4778, 0.7509], ["Al", 0.3049, 0.3366, 0.7416], ["O", 0.7938, 0.4118, 0.6745], ["Mg", 0.7181, 0.7852, 0.166], ["O", 0.7795, 0.64, 0.2507], ["O", 0.2455, 0.5445, 0.9851], ["O", 0.2095, 0.6985, 0.7556], ["O", 0.5171, 0.9788, 0.2696], ["Mg", 0.2906, 0.2432, 0.9882], ["O", 0.6399, 0.784, 0.4062], ["Al", 0.471, 0.9977, 0.6298], ["O", 0.9601, 0.316, 0.1058], ["Al", 0.2116, 0.2294, 0.2305], ["O", 0.1247, 0.3127, 0.9532], ["O", 0.9976, 0.1144, 0.9282], ["O", 0.9521, 0.7989, 0.4282], ["Al", 0.8465, 0.8918, 0.7102], ["Al", 0.9725, 0.3457, 0.2471], ["O", 0.1879, 0.402, 0.48], ["Mg", 0.4968, 0.8806, 0.3986], ["Al", 0.1239, 0.5785, 0.7059], ["O", 0.6126, 0.4708, 0.8081], ["O", 0.3351, 0.5753, 0.2207], ["Mg", 0.8494, 0.423, 0.021], ["O", 0.4044, 0.7556, 0.3471], ["O", 0.1001, 0.1428, 0.5052], ["O", 0.9642, 0.3645, 0.5134], ["O", 0.1907, 0.9299, 0.7923], ["O", 0.276, 0.3334, 0.137], ["O", 0.0267, 0.5474, 0.8123], ["O", 0.4338, 0.3455, 0.4182], ["O", 0.4955, 0.8638, 0.5605], ["O", 0.0608, 0.9323, 0.2917], ["O", 0.2977, 0.119, 0.3018], ["Mg", 0.4495, 0.0126, 0.9297], ["Al", 0.7001, 0.6462, 0.372], ["O", 0.6137, 0.0101, 0.9713], ["Mg", 0.0786, 0.2393, 0.8154], ["Mg", 0.0848, 0.4898, 0.9693], ["Mg", 0.0866, 0.543, 0.4369], ["O", 0.0582, 0.6224, 0.5812], ["O", 0.6837, 0.1215, 0.1787], ["O", 0.6799, 0.0869, 0.4016], ["Mg", 0.9812, 0.0896, 0.6012], ["Mg", 0.1279, 0.8458, 0.6657], ["O", 0.9738, 0.782, 0.8755], ["O", 0.8525, 0.3007, 0.3098], ["O", 0.4262, 0.9728, 0.7674], ["O", 0.5781, 0.1074, 0.6077], ["O", 0.7515, 0.9306, 0.599], ["Mg", 0.9047, 0.685, 0.5482], ["O", 0.4458, 0.111, 0.0856], ["Mg", 0.4643, 0.2235, 0.5431], ["Mg", 0.235, 0.0524, 0.4699], ["Al", 0.1321, 0.9763, 0.1698], ["Al", 0.92, 0.6073, 0.2039], ["O", 0.2798, 0.9488, 0.1537], ["O", 0.59, 0.6368, 0.6104], ["Mg", 0.5138, 0.3856, 0.9069], ["O", 0.7957, 0.9712, 0.8276], ["Al", 0.7094, 0.0768, 0.5448], ["O", 0.7896, 0.5851, 0.4782], ["Al", 0.5973, 0.4024, 0.1064], ["Al", 0.2869, 0.5854, 0.8468], ["Mg", 0.3302, 0.8231, 0.8014], ["Al", 0.0413, 0.2115, 0.0331], ["O", 0.1254, 0.1361, 0.1397], ["O", 0.1757, 0.8898, 0.5116], ["O", 0.8169, 0.3151, 0.8956], ["O", 0.6223, 0.7645, 0.8758], ["O", 0.1567, 0.6863, 0.3614], ["Al", 0.328, 0.4817, 0.104], ["O", 0.2838, 0.0782, 0.9357], ["Mg", 0.4785, 0.6676, 0.4902], ["O", 0.7872, 0.8038, 0.0211], ["Mg", 0.4856, 0.6595, 0.2289], ["Al", 0.5578, 0.4105, 0.3694], ["Mg", 0.836, 0.426, 0.4139]]}, "run_times": ["r²SCAN and HSE06 on the channel's crystal in our DFT code (8 atoms): 120 s on 16 vCPUs (Intel Xeon).", "melt, quench and vibrations of the glass with PET-MAD, 6 runs (126 atoms): 1,269 to 2,663 s each on 4 vCPUs (AMD EPYC, Intel Xeon).", "r²SCAN relaxation of the glass in our DFT code, 6 runs (126 atoms): 90 to 244 s each on 16 vCPUs (AMD EPYC, Intel Xeon).", "levels of the glass in our DFT code, once with HSE06 and twice with dielectric-dependent PBE0, 6 runs (126 atoms): 185 to 324 s each on 16 vCPUs (AMD EPYC).", "melt and quench of the insulator on the channel with PET-MAD, 10 runs (248 atoms): 538 to 3,860 s each on 16 vCPUs (AMD EPYC, Intel Xeon).", "r²SCAN relaxation of the stack in our DFT code, 10 runs (248 atoms): 122 to 525 s each on 16 vCPUs (AMD EPYC, Intel Xeon)."]}